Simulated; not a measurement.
{"formula": "Ba2GaGeP", "space_group": "P2_1/m", "property": "electric field gradients and quadrupole couplings", "method": {"name": "r²SCAN+rVV10", "program": "dft", "known_error": "In our tests on 74 crystals, 83 quadrupole couplings of various elements lay typically 10% from the measured ones, and within 25% four times in five, though small ones can be far off."}, "notes": ["The gradients are for atoms at rest. Vzz is the tensor's principal value of largest size. A coupling is the size of eQVzz/h, for the isotope's tabulated quadrupole moment Q (Stone, IAEA, INDC(NDS)-0833, 2021). A site's number counts its element's sites in the structure's order."], "caution": "Some of these results are doubtful; see the notes after them.", "structure": {"cell": {"a": 7.797, "b": 4.361, "c": 9.863, "beta": 107.28}, "sites": [["Ba", "2e", 0.1976, 0.25, 0.4078], ["Ba", "2e", 0.2322, 0.25, 0.9582], ["Ga", "2e", 0.5163, 0.25, 0.7392], ["Ge", "2e", 0.6599, 0.25, 0.2991], ["P", "2e", 0.8231, 0.25, 0.8245]], "relaxed_in": "r²SCAN+rVV10", "starting_structure": "a calculated one, made by putting other elements into a structure from the Materials Project or the Crystallography Open Database and relaxing it with the learned potential PET-OMat"}, "values": {"sites": {"Ba1": {"Vzz_1e21_V_per_m2": 11.5, "asymmetry": 0.47, "isotope": "137Ba", "quadrupole_coupling_size_MHz": 65.5, "highest_NQR_line_MHz": 33.9}, "Ba2": {"Vzz_1e21_V_per_m2": -5.85, "asymmetry": 0.51, "isotope": "137Ba", "quadrupole_coupling_size_MHz": 33.4, "highest_NQR_line_MHz": 17.4}, "Ga": {"Vzz_1e21_V_per_m2": 12.4, "asymmetry": 0.36, "Vzz_axis": "along c", "isotope": "69Ga", "quadrupole_coupling_size_MHz": 51.4, "highest_NQR_line_MHz": 26.2}, "Ge": {"Vzz_1e21_V_per_m2": 3.85, "asymmetry": 0.88, "isotope": "73Ge", "quadrupole_coupling_size_MHz": 18.3, "highest_NQR_line_MHz": 2.84}, "P": {"Vzz_1e21_V_per_m2": -4.77, "asymmetry": 0.86}}}, "ground_state": {"method": "r²SCAN+rVV10", "program": "dft", "energy_above_hull_meV_per_atom": 49, "magnetic_order": "none"}, "notes_on_the_results": {"notes": ["By Löwdin's projections, Ga's p orbital along the axis of Vzz holds 0.62 electrons, and the two across it 0.71 each on average. These counts move charge from anions to cations, so they compare only between sites with like neighbours, and to about 0.03 electron. In our tests an imbalance of under 0.2 electron followed the gradient poorly.", "Where the asymmetry is near 1, Vzz's sign and axis say little.", "The remaining notes are on the crystal's structure and ground state.", "In r²SCAN+rVV10, a gap as narrow as this crystal's is often half the real one, or less."]}, "run_times": {"this_property": ["r²SCAN+rVV10 single point with electric field gradients (10 atoms, 120 k-points): 9 s on 16 vCPUs (AMD EPYC).", "r²SCAN+rVV10 single point (10 atoms, 120 k-points): 10 s on 16 vCPUs (AMD EPYC).", "Together these used 5.1 vCPU-minutes."]}}